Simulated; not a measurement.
{"formula": "Sr2IrAgC", "space_group": "P4/mmm", "property": "orbital make-up of the electronic states", "method": {"name": "r²SCAN, with Löwdin's projections of the states", "program": "our DFT code", "known_error": "In our tests on 61 crystals, our DFT code and VASP agreed within 0.05 eV on a centre and 1 point on a share nine times in ten, but another choice of orbitals often changes a share by 10 to 60% of itself, and typically moves a centre by 0.1 eV, or by 0.3 for an early metal's d and 0.7 for a metal's p."}, "notes": ["Our DFT code projects the states on free atoms' orbitals, made orthogonal by Löwdin's method, and our own script averages over energy, so counts and shares are approximate.", "A shell's centre is the mean energy of the middle 80% of its filled states, over all its element's atoms, and its marks are the means around their 10% and 90% points. Its count includes its share of the bonds, so a formally empty shell has one too.", "Energies are from the Fermi level, and states are counted down to −12 eV, or −17 for C 2p. A shell may have gaps between its marks, so its centre is a mean and needn't be a level. Weight in a distant band can pull a mark far out, and the centre too.", "Densities of states are of both spins, and are converged to about 5%, except beside narrow peaks and in dips. Those at the Fermi level are averaged over about 0.1 eV, so beside a steep edge they take in its tail.", "The rest of the states lies in shells that aren't named, such as most elements' outer s, or in no orbital, as between the atoms. Most metals' empty p shells aren't projected on, so their neighbours' counts and shares take in part of that weight.", "The empty d shell of Sr is projected on for the shares, and not for the counts.", "The d shell of Sr is wide enough to take in part of the neighbours' states, so its weight at the Fermi level can be too high.", "These states are calculated without spin–orbit coupling, which would split Ir 5d."], "values": {"filled_shells": {"Ir 5d": {"electrons_per_atom": 8.0, "centre_eV": -2.55, "lower_mark_eV": -5.1, "upper_mark_eV": -1.3}, "Ag 4d": {"electrons_per_atom": 9.9, "centre_eV": -4.8, "lower_mark_eV": -5.0, "upper_mark_eV": -4.6}, "C 2p": {"electrons_per_atom": 3.6, "centre_eV": -3.19, "lower_mark_eV": -5.7, "upper_mark_eV": -0.8}}, "states_at_the_fermi_level_per_eV_per_atom": 0.34, "mean_states_per_eV_per_atom_in_ranges_from_the_fermi_level": {"−1.5 to 0 eV": 0.42, "−0.3 to 0 eV": 0.29, "0 to 0.3 eV": 0.41, "0 to 1.5 eV": 0.37}, "shares_at_the_fermi_level_percent": {"Sr 4d": 48, "Ir 5d": 17, "C 2p": 14, "Ag 4d": 1, "the rest": 20}, "states_at_the_fermi_level_per_eV_per_atom_of_its_element": {"Sr 4d": 0.41, "Ir 5d": 0.3, "Ag 4d": 0.015, "C 2p": 0.23}}, "structure": {"cell": {"a": 5.514, "c": 3.848}, "sites": [["Sr", "2e", 0, 0.5, 0.5], ["Ir", "1a", 0, 0, 0], ["Ag", "1c", 0.5, 0.5, 0], ["C", "1b", 0, 0, 0.5]], "relaxed_in": "r²SCAN", "starting_structure": "a calculated one from the Alexandria database"}, "ground_state": {"method": "r²SCAN", "program": "our DFT code", "energy_above_hull_meV_per_atom": 13, "magnetic_order": "none"}, "notes_on_the_results": {"notes": ["Within 1.5 eV of the Fermi level the density of states, per eV and atom and averaged over about 0.1 eV, is highest (0.76) at the lower end of that range. Within 1.5 eV of the Fermi level it is lowest (0.25) at −0.55 eV."]}, "run_times": {"this_property": ["Our DFT code, r²SCAN single point with density of states, 2 runs (5 atoms, 441 k-points, 2,448-point k-mesh for the density of states): 26 to 28 s each on 4 vCPUs (AMD EPYC).", "Of these, the runs added for the analysis of the shells (methods run: r²SCAN) used 1.7 vCPU-minutes.", "Of these, the runs added for the analysis of the Fermi level (methods run: r²SCAN) used 1.9 vCPU-minutes.", "A calculation may also rest on runs that weren't added for it."]}}